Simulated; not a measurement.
{"series": "AlN with 8 X on cation sites, in a cell of 48 formula units, as a film at +1% strain", "what_changes": "the element X", "about": "These values are gathered from the members' own records, and the series may have further members that aren't given here. A pair of members is compared in the methods that have both. The methods disagree on it if two put it in opposite orders, each by more than any stated margin, and it's otherwise too close to tell if one is within that margin. Signs are counted likewise. A percentage is null where the mean size is within the margin. Agreement between methods doesn't show that they're right.", "quantities": [{"quantity": "the wurtzite phase's gap, in eV", "methods_and_checks": ["DFT, from structures that the learned potential PET-MAD proposed. Each semilocal functional has its own relaxations, and any other method is a single point on those of r²SCAN+rVV10. A film is a bulk cell, strained from its own composition's stress-free wurtzite phase. The gap counts a defect's level. The nearest checks against measurements follow. The HSE06 gap, against AlScN, AlBN, AlYN and ZnMgO films: 12% off on 13 values (mark 10%); the changes are 39% off; 7 of 8 go the right way. This missed our marks."], "members": [{"member": "Sc", "r²SCAN+rVV10": 4.05, "r²SCAN": 4.08, "PBEsol": 3.54, "LDA": 3.51, "HSE06": 4.96}, {"member": "B", "r²SCAN+rVV10": 4.82, "r²SCAN": 4.83, "PBEsol": 4.06, "LDA": 4.31, "HSE06": 5.59}, {"member": "Y", "r²SCAN+rVV10": 3.82, "r²SCAN": 3.84, "PBEsol": 3.2, "LDA": 3.35, "HSE06": 4.58}, {"member": "Gd", "r²SCAN+rVV10": 3.65, "r²SCAN": 3.67, "PBEsol": 3.05, "LDA": 3.17, "HSE06": 4.39}, {"member": "La", "r²SCAN+rVV10": 2.8, "r²SCAN": 2.83, "PBEsol": 2.25, "LDA": 2.35, "HSE06": 3.6}, {"member": "Lu", "r²SCAN+rVV10": 4.04, "r²SCAN": 4.05, "PBEsol": 3.38, "LDA": 3.62, "HSE06": 4.78}, {"member": "In", "r²SCAN+rVV10": 3.28, "r²SCAN": 3.29, "PBEsol": 2.71, "LDA": 2.92, "HSE06": 4.06}], "agreement": {"margin": 0.03, "all methods": {"on_each_member's_sign": {"agree": 7, "disagree": 0}, "on_each_pair's_order": {"agree": 20, "disagree": 1}}, "r²SCAN against r²SCAN+rVV10": {"on_each_member's_sign": {"agree": 7, "disagree": 0}, "on_each_pair's_order": {"agree": 20, "disagree": 0, "too_close_to_tell": 1}, "mean_difference": 0.0186, "mean_absolute_difference_as_percent_of_the_mean_size": 0.5, "mean_absolute_difference_in_changes_between_members_as_percent_of_their_mean_size": 1.4}, "PBEsol against r²SCAN+rVV10": {"on_each_member's_sign": {"agree": 7, "disagree": 0}, "on_each_pair's_order": {"agree": 20, "disagree": 0, "too_close_to_tell": 1}, "mean_difference": -0.61, "mean_absolute_difference_as_percent_of_the_mean_size": 16.1, "mean_absolute_difference_in_changes_between_members_as_percent_of_their_mean_size": 12.8}, "LDA against r²SCAN+rVV10": {"on_each_member's_sign": {"agree": 7, "disagree": 0}, "on_each_pair's_order": {"agree": 20, "disagree": 0, "too_close_to_tell": 1}, "mean_difference": -0.461, "mean_absolute_difference_as_percent_of_the_mean_size": 12.2, "mean_absolute_difference_in_changes_between_members_as_percent_of_their_mean_size": 9.4}, "HSE06 against r²SCAN+rVV10": {"on_each_member's_sign": {"agree": 7, "disagree": 0}, "on_each_pair's_order": {"agree": 20, "disagree": 0, "too_close_to_tell": 1}, "mean_difference": 0.786, "mean_absolute_difference_as_percent_of_the_mean_size": 20.8, "mean_absolute_difference_in_changes_between_members_as_percent_of_their_mean_size": 8.1}}}, {"quantity": "the barrier to uniform reversal by the layered hexagonal structure, in meV per formula unit", "methods_and_checks": ["DFT, from structures that the learned potential PET-MAD proposed. Each semilocal functional has its own relaxations, and any other method is a single point on those of r²SCAN+rVV10. A film is a bulk cell, strained from its own composition's stress-free wurtzite phase. A barrier is its top over the starting state, so it leaves out the larger climb from any lower structure on the way. Barriers have no measured values. The nearest checks against measurements follow, for r²SCAN+rVV10. The steepest slope of a uniform reversal's energy against its polarisation, in stress-free cells, against alloy films' coercive fields: 4.0 times as large on 9 values (mark 50%). This missed our marks. In clamped AlScN it's 6 times. Films switch by nuclei and moving walls. That slope's relative changes, against those of coercive fields: the changes are 39% off; 12 of 14 go the right way. This met our marks."], "members": [{"member": "Sc", "r²SCAN+rVV10": 259.3, "r²SCAN": 267.6, "PBEsol": 219.9, "LDA": 217.7, "HSE06": 257.3}, {"member": "B", "r²SCAN+rVV10": 326.9, "r²SCAN": 324.2, "PBEsol": 312.5, "LDA": 324.6, "HSE06": 324.5}, {"member": "Y", "r²SCAN+rVV10": 336.2, "r²SCAN": 340.8, "PBEsol": 292.7, "LDA": 299.0, "HSE06": 328.8}, {"member": "Gd", "r²SCAN+rVV10": 368.8, "r²SCAN": 371.2, "PBEsol": 325.4, "LDA": 334.4, "HSE06": 365.3}, {"member": "La", "r²SCAN+rVV10": 403.5, "r²SCAN": 399.0, "PBEsol": 370.5, "LDA": 384.4, "HSE06": 397.2}, {"member": "Lu", "r²SCAN+rVV10": 312.9, "r²SCAN": 319.7, "PBEsol": 273.2, "LDA": 275.8, "HSE06": 320.3}, {"member": "In", "r²SCAN+rVV10": 436.1, "r²SCAN": 439.4, "PBEsol": 402.7, "LDA": 414.7, "HSE06": 432.5}], "agreement": {"margin": 2.0, "all methods": {"on_each_member's_sign": {"agree": 7, "disagree": 0}, "on_each_pair's_order": {"agree": 20, "disagree": 1}}, "r²SCAN against r²SCAN+rVV10": {"on_each_member's_sign": {"agree": 7, "disagree": 0}, "on_each_pair's_order": {"agree": 21, "disagree": 0}, "mean_difference": 2.6, "mean_absolute_difference_as_percent_of_the_mean_size": 1.3, "mean_absolute_difference_in_changes_between_members_as_percent_of_their_mean_size": 7.9}, "PBEsol against r²SCAN+rVV10": {"on_each_member's_sign": {"agree": 7, "disagree": 0}, "on_each_pair's_order": {"agree": 20, "disagree": 1}, "mean_difference": -35.3, "mean_absolute_difference_as_percent_of_the_mean_size": 10.1, "mean_absolute_difference_in_changes_between_members_as_percent_of_their_mean_size": 15.2}, "LDA against r²SCAN+rVV10": {"on_each_member's_sign": {"agree": 7, "disagree": 0}, "on_each_pair's_order": {"agree": 20, "disagree": 1}, "mean_difference": -27.6, "mean_absolute_difference_as_percent_of_the_mean_size": 7.9, "mean_absolute_difference_in_changes_between_members_as_percent_of_their_mean_size": 22.5}, "HSE06 against r²SCAN+rVV10": {"on_each_member's_sign": {"agree": 7, "disagree": 0}, "on_each_pair's_order": {"agree": 21, "disagree": 0}, "mean_difference": -2.54, "mean_absolute_difference_as_percent_of_the_mean_size": 1.3, "mean_absolute_difference_in_changes_between_members_as_percent_of_their_mean_size": 7.2}}}, {"quantity": "the barrier on the lowest free path found, in meV per formula unit", "methods_and_checks": ["DFT, from structures that the learned potential PET-MAD proposed. Each semilocal functional has its own relaxations, and any other method is a single point on those of r²SCAN+rVV10. A film is a bulk cell, strained from its own composition's stress-free wurtzite phase. A barrier is its top over the starting state, so it leaves out the larger climb from any lower structure on the way. On a free path the rows of atoms needn't reverse in step, so its barrier depends on the cell's size. The main method is r²SCAN+rVV10. The other methods have only the saddle that is highest in the main one. Barriers have no measured values. The nearest checks against measurements follow, for r²SCAN+rVV10. The steepest slope of a uniform reversal's energy against its polarisation, in stress-free cells, against alloy films' coercive fields: 4.0 times as large on 9 values (mark 50%). This missed our marks. In clamped AlScN it's 6 times. Films switch by nuclei and moving walls. That slope's relative changes, against those of coercive fields: the changes are 39% off; 12 of 14 go the right way. This met our marks."], "members": [{"member": "Sc", "r²SCAN+rVV10": 73.7, "r²SCAN": 70.6, "PBEsol": 71.6, "LDA": 74.4, "HSE06": 70.8}, {"member": "B", "r²SCAN+rVV10": 77.4, "r²SCAN": 72.9, "PBEsol": 77.2, "LDA": 81.6, "HSE06": 73.9}, {"member": "Y", "r²SCAN+rVV10": 61.7, "r²SCAN": 58.7, "PBEsol": 60.4, "LDA": 62.8, "HSE06": 58.5}, {"member": "Gd", "r²SCAN+rVV10": 62.2, "r²SCAN": 59.1, "PBEsol": 60.9, "LDA": 63.5, "HSE06": 58.4}, {"member": "La", "r²SCAN+rVV10": 46.2, "r²SCAN": 42.8, "PBEsol": 45.7, "LDA": 47.8, "HSE06": 42.7}, {"member": "Lu", "r²SCAN+rVV10": 72.3, "r²SCAN": 69.6, "PBEsol": 69.7, "LDA": 72.6, "HSE06": 68.7}, {"member": "In", "r²SCAN+rVV10": 92.3, "r²SCAN": 88.8, "PBEsol": 89.2, "LDA": 93.3, "HSE06": 89.1}], "agreement": {"margin": 2.0, "all methods": {"on_each_member's_sign": {"agree": 7, "disagree": 0}, "on_each_pair's_order": {"agree": 19, "disagree": 0, "too_close_to_tell": 2}}, "r²SCAN against r²SCAN+rVV10": {"on_each_member's_sign": {"agree": 7, "disagree": 0}, "on_each_pair's_order": {"agree": 19, "disagree": 0, "too_close_to_tell": 2}, "mean_difference": -3.33, "mean_absolute_difference_as_percent_of_the_mean_size": 4.8, "mean_absolute_difference_in_changes_between_members_as_percent_of_their_mean_size": 3.7}, "PBEsol against r²SCAN+rVV10": {"on_each_member's_sign": {"agree": 7, "disagree": 0}, "on_each_pair's_order": {"agree": 19, "disagree": 0, "too_close_to_tell": 2}, "mean_difference": -1.59, "mean_absolute_difference_as_percent_of_the_mean_size": 2.3, "mean_absolute_difference_in_changes_between_members_as_percent_of_their_mean_size": 7.6}, "LDA against r²SCAN+rVV10": {"on_each_member's_sign": {"agree": 7, "disagree": 0}, "on_each_pair's_order": {"agree": 19, "disagree": 0, "too_close_to_tell": 2}, "mean_difference": 1.46, "mean_absolute_difference_as_percent_of_the_mean_size": 2.1, "mean_absolute_difference_in_changes_between_members_as_percent_of_their_mean_size": 7.6}, "HSE06 against r²SCAN+rVV10": {"on_each_member's_sign": {"agree": 7, "disagree": 0}, "on_each_pair's_order": {"agree": 19, "disagree": 0, "too_close_to_tell": 2}, "mean_difference": -3.39, "mean_absolute_difference_as_percent_of_the_mean_size": 4.9, "mean_absolute_difference_in_changes_between_members_as_percent_of_their_mean_size": 2.1}}}, {"quantity": "the polarisation that reverses by the layered hexagonal structure, in μC/cm²", "methods_and_checks": ["DFT, from structures that the learned potential PET-MAD proposed. Each semilocal functional has its own relaxations, and any other method is a single point on those of r²SCAN+rVV10. A film is a bulk cell, strained from its own composition's stress-free wurtzite phase. The nearest checks against measurements follow, for r²SCAN+rVV10. The polarisation, against the remanent one of AlScN, AlBN, AlYN, AlGdN, GaScN and ZnMgO films: 7% off on 15 values (mark 10%); the changes are 37% off; 6 of 6 go the right way. This met our marks."], "members": [{"member": "Sc", "r²SCAN+rVV10": 117.8, "r²SCAN": 118.0, "PBEsol": 116.3, "LDA": 117.6}, {"member": "B", "r²SCAN+rVV10": 138.8, "r²SCAN": 138.6, "PBEsol": 137.4, "LDA": 139.6}, {"member": "Y", "r²SCAN+rVV10": 114.9, "r²SCAN": 114.9, "PBEsol": 113.5, "LDA": 115.0}, {"member": "Gd", "r²SCAN+rVV10": 116.4, "r²SCAN": 116.2, "PBEsol": 114.9, "LDA": 116.6}, {"member": "La", "r²SCAN+rVV10": 118.1, "r²SCAN": 117.8, "PBEsol": 116.6, "LDA": 118.4}, {"member": "Lu", "r²SCAN+rVV10": 116.5, "r²SCAN": 116.5, "PBEsol": 115.2, "LDA": 116.8}, {"member": "In", "r²SCAN+rVV10": 125.9, "r²SCAN": 125.6, "PBEsol": 125.2, "LDA": 127.3}], "agreement": {"margin": 0.3, "all methods": {"on_each_member's_sign": {"agree": 7, "disagree": 0}, "on_each_pair's_order": {"agree": 19, "disagree": 0, "too_close_to_tell": 2}}, "r²SCAN against r²SCAN+rVV10": {"on_each_member's_sign": {"agree": 7, "disagree": 0}, "on_each_pair's_order": {"agree": 19, "disagree": 0, "too_close_to_tell": 2}, "mean_difference": -0.114, "mean_absolute_difference_as_percent_of_the_mean_size": 0.1, "mean_absolute_difference_in_changes_between_members_as_percent_of_their_mean_size": 2.5}, "PBEsol against r²SCAN+rVV10": {"on_each_member's_sign": {"agree": 7, "disagree": 0}, "on_each_pair's_order": {"agree": 19, "disagree": 0, "too_close_to_tell": 2}, "mean_difference": -1.33, "mean_absolute_difference_as_percent_of_the_mean_size": 1.1, "mean_absolute_difference_in_changes_between_members_as_percent_of_their_mean_size": 3.1}, "LDA against r²SCAN+rVV10": {"on_each_member's_sign": {"agree": 7, "disagree": 0}, "on_each_pair's_order": {"agree": 19, "disagree": 0, "too_close_to_tell": 2}, "mean_difference": 0.414, "mean_absolute_difference_as_percent_of_the_mean_size": 0.4, "mean_absolute_difference_in_changes_between_members_as_percent_of_their_mean_size": 6.8}}}]}